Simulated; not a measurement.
{"formula": "C16H12B2Mn2O6", "space_group": "P2_1/c", "property": "relaxed structure and formation energy", "method": {"name": "r²SCAN+rVV10", "program": "dft", "known_error": "On molecular and organic crystals with hydrogen in our tests, none with a Hubbard U, it put 14 formation energies 0.1 eV per atom below their measured enthalpies, and made volumes 5% too small, on average. Its competing phases and elements may have used any of our builds. Put on one zero, their energies agreed within 0.13 meV per atom in nine of ten, but about one magnetic run in fifty ended in another state."}, "notes": ["The hull is built from a list of measured and predicted phases of these elements, in the same method. Most of those were relaxed by a learned potential and then loosely by DFT, which in a few left the potential's cell as it was.", "In our tests the cohesive energies of 22 transition metals missed by 0.4 eV per atom on average, and a compound carries its elements' errors in proportion.", "The formation energy leaves out zero-point energy, which matters with so much hydrogen.", "The cohesive energy is relative to free atoms, and not to free molecules.", "An organic compound can lie far above the hull and still keep, since its bonds change only over high barriers.", "The groups are judged by their atoms' distances, and leave out bonds to metals.", "A label such as H1 counts that element's sites, in the structure's order.", "Our list of phases has no other structure of this formula, so none was compared.", "In a crystal of molecules, the gap in r²SCAN+rVV10 was typically 35 to 45% narrower than by G₀W₀ in our tests."], "values": {"formation_energy_eV_per_atom": -0.295, "energy_above_hull_meV_per_atom": 437, "cohesive_energy_eV_per_atom": 5.24, "band_gap_eV": 3.35, "gap_is_direct": true, "least_direct_gap_eV": 3.35, "density_g_per_cm3": 1.78, "volume_Å3_per_atom": 10.61, "magnetic_order": "none", "covalent_groups_of_non_metals_per_formula_unit": {"C10H12B2": 1, "CO": 6}, "dimensions_of_bonding": 0, "is_polar": false, "nearest_neighbours_Å": {"H–C": 1.08, "C–O": 1.15, "H–B": 1.19, "C–C": 1.41, "Mn–C": 1.77}, "neighbours": {"Mn": "8 C (3 at 1.77, 2 at 2.14 and 3 at 2.15 Å)", "H1, H2, H3 and H4": "1 C at 1.08 Å", "H5": "2 B at 1.32 Å (84° apart)", "H6": "1 B at 1.19 Å", "B": "3 H (1 at 1.19 and 2 at 1.32 Å) and 1 C at 1.55 Å", "C1, C2, C3 and C5": "1 H at 1.08 Å, 2 C at 1.41 to 1.43 Å (C–C–C 107 to 109°) and 1 Mn at 2.14 to 2.15 Å", "C4, C7 and C8": "1 O at 1.15 to 1.16 Å and 1 Mn at 1.77 Å (O–C–Mn 179°)", "C6": "2 C at 1.43 Å, 1 B at 1.55 Å and 1 Mn at 2.15 Å", "O1, O2 and O3": "1 C at 1.15 to 1.16 Å"}, "lowest_mixture_of_other_formulas": [{"formula": "CH4", "space_group": "I-43m", "share_of_atoms": 0.352, "formation_energy_eV_per_atom": -0.258, "structure_is_from": "the Materials Project"}, {"formula": "C", "share_of_atoms": 0.351}, {"formula": "Mn2O(BO3)", "space_group": "P2_1/c", "share_of_atoms": 0.132, "formation_energy_eV_per_atom": -2.3, "structure_is_from": "the Materials Project"}, {"formula": "Mn4B6O13", "space_group": "I-43m", "share_of_atoms": 0.086, "formation_energy_eV_per_atom": -2.436, "structure_is_by_analogy": true}, {"formula": "H3BO3", "space_group": "P3_2", "share_of_atoms": 0.079, "formation_energy_eV_per_atom": -1.633, "structure_is_from": "the Materials Project"}], "energy_above_that_mixture_meV_per_atom": 437}, "structure": {"cell": {"a": 6.522, "b": 10.887, "c": 11.475, "beta": 98.07}, "sites": [["Mn", "4e", 0.2273, 0.2128, 0.0642], ["H", "4e", 0.0683, 0.198, 0.3328], ["H", "4e", 0.1026, 0.6916, 0.8146], ["H", "4e", 0.2057, 0.7158, 0.5339], ["H", "4e", 0.2379, 0.0549, 0.6868], ["H", "4e", 0.4189, 0.5761, 0.9956], ["H", "4e", 0.4112, 0.0289, 0.3486], ["B", "4e", 0.401, 0.0357, 0.4512], ["C", "4e", -0.021, 0.176, 0.6114], ["C", "4e", 0.0671, 0.1783, 0.4249], ["C", "4e", 0.0773, 0.7238, 1.0048], ["C", "4e", 0.1346, 0.0758, 0.1215], ["C", "4e", 0.1581, 0.1029, 0.6113], ["C", "4e", 0.2165, 0.103, 0.4955], ["C", "4e", 0.3495, 0.1312, 0.9595], ["C", "4e", 0.4548, 0.2118, 0.1687], ["O", "4e", 0.0699, 0.5124, 0.6587], ["O", "4e", 0.3962, 0.7117, 0.2637], ["O", "4e", 0.4283, 0.0795, 0.8899]], "relaxed_in": "r²SCAN+rVV10", "before_relaxation": {"source": "a measured one from the Crystallography Open Database", "space_group": "P2_1/c", "cell": {"a": 6.662, "b": 11.103, "c": 12.233, "beta": 102.1}, "sites": [["Mn", "4e", 0.2375, 0.2146, 0.0696], ["H", "4e", 0.0457, 0.1922, 0.3609], ["H", "4e", 0.0501, 0.6841, 0.8186], ["H", "4e", 0.1858, 0.7331, 0.5148], ["H", "4e", 0.2666, 0.0617, 0.6777], ["H", "4e", 0.416, 0.565, 0.973], ["H", "4e", 0.422, 0.069, 0.373], ["B", "4e", 0.4075, 0.0486, 0.4588], ["C", "4e", 0.0083, 0.171, 0.618], ["C", "4e", 0.0626, 0.1758, 0.4385], ["C", "4e", 0.0682, 0.7172, 0.9923], ["C", "4e", 0.1531, 0.0782, 0.126], ["C", "4e", 0.1859, 0.1027, 0.6155], ["C", "4e", 0.2258, 0.1046, 0.5042], ["C", "4e", 0.3414, 0.1347, 0.9664], ["C", "4e", 0.4794, 0.2104, 0.1681], ["O", "4e", 0.0971, 0.5089, 0.6616], ["O", "4e", 0.3648, 0.7096, 0.2689], ["O", "4e", 0.4076, 0.0853, 0.8984]]}}, "measured": ["Measured at 173 K: a = 6.662 Å, b = 11.103 Å, c = 12.233 Å and β = 102.10° (Eckensberger et al., Organometallics, 2010; COD 4066408). The relaxed volume is 8.8% smaller. In the measured cell, the relaxed fractional coordinates put every atom but H within 0.24 Å of its measured place, and every H within 0.54 Å. A measured place of H is often rough, above all where it was found with X-rays, which hardly see H and put it too near the atom that it is bonded to."], "notes_on_the_results": {"notes": ["DFT reaches this structure both by itself and after a learned potential has taken the relaxation's first steps. No distortion of lower symmetry was looked for, except any that an order of spins or orbitals brings, so the crystal may be unstable against one.", "Its volume ends 9% smaller and its cell's c ends 6% shorter than in the measured structure from which it began. The calculation leaves out thermal and zero-point expansion.", "The strongest bonds, judged by their lengths, form separate Mn₂H₁₂B₂C₁₆O₆ groups, and the shortest contact between those is H–H at 2.24 Å. Between atoms other than H it is O–O at 3.10 Å.", "The formation energy is relative to antiferromagnetic δ-Mn (lower in r²SCAN+rVV10 than its usual form), H₂ molecules, α-rhombohedral B, graphite and O₂ molecules.", "No lower state came from starting with parallel or opposed spins.", "The band gap is direct, at Γ. The valence bands are as high at the zone-boundary point k = (0.5, 0, 0), to within 0.01 eV. Here k is in the reciprocal axes of the conventional cell."]}, "run_times": {"relaxation_and_ground_state": ["The learned potential PET-OMat, first guess at the structure, which DFT may not use (76 atoms): 28 s on 4 vCPUs (AMD EPYC).", "r²SCAN+rVV10 single point, 9 runs: from 9 s (76 atoms, 16 k-points, light settings) to 1.9 min (152 atoms, 16 k-points, spin-polarised, light settings) on 16 vCPUs, summing to 6.2 min.", "r²SCAN+rVV10 relaxation, 5 runs (76 atoms): from 13 s (12 k-points, 2 steps) to 1.7 min (12 k-points, 14 steps) on 16 vCPUs (Intel Xeon), summing to 3.9 min.", "r²SCAN+rVV10 single point with band energies, 2 runs (76 atoms, 16 k-points): 18 s (bands at 28 k-points) and 35 s (bands at 60 k-points) on 16 vCPUs.", "Together these used 3.0 vCPU-hours."]}}